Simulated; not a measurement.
{"formula": "Cs3NaSe2", "space_group": "Ibam", "property": "relaxed structure and formation energy", "method": {"name": "r²SCAN+rVV10", "program": "dft"}, "notes": ["The hull is built from a list of measured and predicted phases of these elements, in the same method. Most of those were relaxed by a learned potential and then loosely by DFT, which in a few left the potential's cell as it was.", "A label such as Cs1 counts that element's sites, in the structure's order.", "The formation energy is relative to bcc Cs, bcc Na and trigonal Se.", "Our list of phases has no other structure of this formula, so none was compared.", "The gap in r²SCAN+rVV10 is typically 20 to 30% too narrow, by our tests."], "values": {"formation_energy_eV_per_atom": -1.279, "energy_above_hull_meV_per_atom": 50, "cohesive_energy_eV_per_atom": 2.76, "band_gap_eV": 2.31, "gap_is_direct": false, "least_direct_gap_eV": 2.34, "density_g_per_cm3": 4.04, "volume_Å3_per_atom": 39.73, "magnetic_order": "none", "dimensions_of_bonding": 3, "is_polar": false, "nearest_neighbours_Å": {"Na–Se": 2.99, "Cs–Se": 3.49}, "neighbours": {"Cs1": "4 Se at 3.49 Å [CsSe₄ tetrahedron, angles 91 to 122°]", "Cs2": "4 Se (1 at 3.55, 1 at 3.56 and 2 at 3.82 Å) and 2 Na at 3.77 Å [CsSe₄, with angles of 84, 107, 120 and 146°; 1 more Se at 4.50 Å]", "Na": "4 Se at 2.99 Å [NaSe₄ tetrahedron, angles 105 to 113°]", "Se": "2 Na at 2.99 Å (75° apart) and 6 Cs at 3.49 to 3.82 Å"}, "shortest_distances_of_other_pairs_Å": {"Cs–Cs": 3.65, "Na–Na": 3.65}, "lowest_mixture_of_other_formulas": [{"formula": "Cs2Se", "space_group": "Pnma", "share_of_atoms": 0.5, "formation_energy_eV_per_atom": -1.319, "structure_is_from": "the Materials Project"}, {"formula": "CsNaSe", "space_group": "P4/nmm", "share_of_atoms": 0.5, "formation_energy_eV_per_atom": -1.339, "structure_is_from": "the Materials Project"}], "energy_above_that_mixture_meV_per_atom": 50}, "structure": {"cell": {"a": 8.18, "b": 15.948, "c": 7.31}, "sites": [["Cs", "4a", 0, 0, 0.25], ["Cs", "8j", 0.2115, 0.324, 0], ["Na", "4b", 0.5, 0, 0.25], ["Se", "8j", 0.2015, 0.6061, 0]], "relaxed_in": "r²SCAN+rVV10", "before_relaxation": {"source": "a calculated one from the Alexandria database", "space_group": "Ibam", "cell": {"a": 8.516, "b": 16.17, "c": 7.448}, "sites": [["Cs", "4a", 0, 0, 0.25], ["Cs", "8j", 0.1893, 0.3204, 0], ["Na", "4b", 0.5, 0, 0.25], ["Se", "8j", 0.2032, 0.6044, 0]]}}, "notes_on_the_results": {"notes": ["DFT reaches this structure both by itself and after a learned potential has taken the relaxation's first steps. No distortion of lower symmetry was looked for, except any that an order of spins or orbitals brings, so the crystal may be unstable against one.", "Through its 4 Se, Na shares edges with 2 Na. That count leaves out Cs.", "The relaxed crystal is itself among the listed phases, one from Alexandria.", "No moments survive from a start with parallel spins.", "The band gap is indirect, from a point near k = (0.52, 0, 0) to Γ. The least direct gap lies at Γ. Here k is in the reciprocal axes of the conventional cell."], "on_the_method": {"known_error": "On compounds with a large volume per atom in our tests, it missed measured formation enthalpies by 0.06 eV per atom and volumes by 1.7% on average. Its competing phases and elements may have used any of our builds. Put on one zero, their energies agreed within 0.13 meV per atom in nine of ten, but about one magnetic run in fifty ended in another state."}}, "run_times": {"relaxation_and_ground_state": ["The learned potential PET-MAD, first guess at the structure, which DFT may not use (12 atoms): 16 s on 4 vCPUs (Intel Xeon).", "r²SCAN+rVV10 single point, 2 runs (12 atoms, 3×3×3 k-mesh, spin-polarised): 14 s each on 4 vCPUs (AMD EPYC).", "r²SCAN+rVV10 relaxation, 2 runs (12 atoms): 6 s (3×3×3 k-mesh, 7 steps) and 8 s (75 k-points, 2 steps) on 16 vCPUs.", "r²SCAN+rVV10 relaxation (12 atoms, 16 k-points, 6 steps): 16 s on 4 vCPUs (AMD EPYC).", "r²SCAN+rVV10 single point with band energies (12 atoms, 24 k-points, bands at 47 k-points): 7 s on 16 vCPUs (AMD EPYC).", "r²SCAN+rVV10 single point with band energies, 2 runs (12 atoms, 24 k-points): 12 s (bands at 17 k-points) and 16 s (bands at 10 k-points) on 4 vCPUs (AMD EPYC).", "Together these used 11 vCPU-minutes."]}}